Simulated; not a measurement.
{"material": "amorphous SiO₂/largely crystalline HfO₂ with an oxide layer of 75% Tl and 25% Lu", "family": "dipole layers between amorphous silica and largely crystalline hafnia", "design": {"dopant": "Tl", "codopant": "Lu", "share": 25}, "added_cations_1e14_per_cm2": {"Lu": 1.81, "Tl": 5.44}, "method": "Learned potentials made this structure. NEP89 quenched the two films, and PET-MAD relaxed them, and then, with every mass set to 25 u, melted the middle of the stack at 5000 K, held it at 3200 K for 4.5 ps, cooled it to 1400 K in 9 ps and then to 100 K, and relaxed it. r²SCAN at 500 eV (PAW, Γ point, dipole correction) then relaxed it for up to 12 steps, towards 0.12 eV/Å. Atoms tagged 0 stayed where the potentials put them, and those tagged 2 moved as one body. The undoped stacks' and crystalline oxides' values were calculated beforehand in the DFT code, with the same PAW files. A threshold shift is the vacuum step of a blank, which is the same stack with a layer of HfO₂, less this stack's.", "check_against_measurements": "This method missed its check: for six elements, differences between mean shifts were 0.32 V off, where 0.25 was allowed and predicting no change gives 0.44. That supports a large change's direction, and not its size. The other quantities are unchecked. No measured shift was compared for Lu. No measured shift was compared for Tl.", "limits": "There is no silicon channel, gate metal or fixed charge, and the layer was put at the interface by hand. The potentials have no explicit long-range electrostatics. PET-MAD's energies favour large dipoles more than r²SCAN's do, so it probably exaggerates differences between layers. The slab's free faces can set its gap. The melt's height is fixed by an assumed volume for each oxide, which the added thickness mostly repeats.", "note": "This is one small glass. Its step scatters from glass to glass by 0.6 to 1.2 V, depending on the layer, so only the mean of many is a prediction. A state's shares are as the DFT code divides it among the atoms, and another division would give other shares.", "zero_of_the_shifts": "The blank only adds HfO₂ to HfO₂, which should shift nothing, yet its vacuum step lies 0.26 ± 0.05 V from that of the stack with no layer, for an unknown cause. So the zero of these shifts is unsure by about that much, and those from the blank were mostly more negative than the measured ones.", "threshold_shift_of_all_cells_V": {"mean": -0.872, "standard_error": 0.071, "cells": 125, "mean_from_the_stack_with_no_layer": -0.607}, "r2SCAN": {"vacuum_step_hafnia_less_silica_eV": -1.378, "slab_gap_eV": 3.368, "highest_filled_state_shares": {"O": 0.71, "Si": 0.04, "Hf": 0.0, "Tl": 0.24, "Lu": 0.0}, "lowest_empty_state_shares": {"O": 0.39, "Si": 0.0, "Hf": 0.24, "Tl": 0.36, "Lu": 0.01}, "threshold_shift_V": -0.566, "largest_force_left_eV_per_angstrom": 0.062, "dopants": {"Lu": {"effective_coordination_number": 5.01, "oxygen_bond_angstrom": 2.192, "share_of_its_oxygens_on_Si": 0.22, "share_of_its_oxygens_on_Hf": 0.78}, "Tl": {"effective_coordination_number": 3.45, "oxygen_bond_angstrom": 2.649, "share_of_its_oxygens_on_Si": 0.5, "share_of_its_oxygens_on_Hf": 0.6}}, "Si_O_Si_bridges": 45, "oxygens_on_one_Si": 6, "O_O_bonds": 0}, "structure_from_the_learned_potentials": {"cell_angstrom": [10.5, 10.5, 29.0], "elements": "O O O O O Si Si O Si Si Si Si O O O O O O Si O O O Si O Si Si O Si Si O O O O O O Si O O O O Si O O O O Si Si Si O O O Si Si Si O O O O O O O Si O O O Si O O Si Si O O Hf Hf O Hf Hf O Hf O O O O O Hf O O O O Hf O O Hf Hf Hf Hf Hf O Hf O O Hf Hf O O O O O O O O Hf O O Hf O Hf O O O O O Hf O O Hf O O O O O Hf O O O O Hf O Hf O O O Hf O O Tl Tl O Tl O Lu Lu O Tl Tl O Tl O", "tags": "11100010101011010011110001001100010111001110101101010011110111000111000021212112221112111112212111112221211122222222222121111112212221112112122211111111111111", "positions_angstrom": [[7.297, 0.793, 9.8], [1.058, 8.091, 9.348], [9.104, 9.004, 12.998], [3.056, 2.138, 5.282], [9.836, 2.84, 7.575], [6.588, 8.017, 8.532], [10.014, 8.396, 14.202], [6.633, 6.939, 7.328], [2.658, 8.233, 9.239], [5.746, 5.693, 6.84], [5.2, 3.649, 11.316], [9.728, 3.36, 6.02], [9.226, 9.723, 10.459], [4.098, 1.183, 13.948], [7.892, 8.933, 8.377], [2.818, 0.795, 11.436], [4.562, 0.267, 6.449], [6.863, 2.815, 7.515], [6.42, 6.552, 11.407], [1.395, 2.74, 12.195], [6.485, 2.746, 11.837], [6.5, 7.299, 9.964], [1.737, 2.535, 6.116], [1.404, 1.349, 7.192], [3.181, 6.99, 6.695], [0.249, 6.721, 9.731], [0.522, 5.616, 8.524], [4.098, 9.515, 7.316], [9.307, 10.23, 11.982], [3.728, 9.377, 12.943], [2.936, 9.624, 8.468], [5.341, 8.984, 8.205], [10.031, 4.957, 6.146], [0.252, 0.454, 12.104], [1.696, 6.51, 6.294], [1.303, 1.388, 11.276], [3.451, 8.207, 10.623], [3.056, 6.863, 12.811], [3.284, 7.019, 8.33], [5.412, 4.876, 8.201], [4.015, 0.437, 12.535], [0.687, 1.625, 9.738], [5.54, 5.195, 11.122], [1.871, 3.975, 6.884], [3.866, 3.6, 12.266], [6.883, 3.196, 5.92], [1.506, 6.43, 12.622], [2.442, 3.609, 13.126], [3.531, 8.483, 6.193], [1.507, 4.96, 13.277], [0.426, 2.668, 5.16], [3.943, 8.011, 12.129], [5.512, 3.273, 8.315], [0.095, 1.511, 8.147], [9.204, 6.764, 9.927], [7.644, 6.142, 12.326], [1.052, 6.239, 11.094], [0.662, 7.485, 13.491], [6.562, 4.777, 5.791], [5.418, 0.413, 11.679], [8.084, 0.783, 12.264], [8.429, 10.231, 9.159], [9.449, 0.382, 8.05], [4.343, 6.039, 6.115], [8.344, 2.953, 5.312], [6.798, 1.189, 11.345], [5.103, 2.94, 9.841], [5.483, 7.58, 12.287], [0.892, 5.282, 6.986], [4.426, 1.811, 6.073], [4.299, 2.592, 7.496], [5.72, 2.302, 5.225], [7.378, 1.77, 23.41], [0.509, 1.951, 19.86], [2.125, 0.626, 23.829], [0.501, 8.707, 19.519], [3.878, 1.776, 23.41], [2.045, 6.92, 19.516], [10.438, 0.165, 16.805], [2.122, 5.88, 23.837], [0.375, 3.03, 21.831], [9.125, 8.32, 23.779], [5.156, 1.708, 19.745], [1.328, 1.424, 16.4], [3.954, 0.182, 19.072], [5.63, 0.626, 23.833], [4.27, 0.774, 17.204], [5.367, 9.428, 20.214], [7.369, 3.218, 18.652], [8.12, 3.227, 16.708], [5.537, 4.401, 20.157], [0.373, 5.555, 22.023], [3.873, 7.03, 23.407], [3.984, 7.693, 19.821], [9.126, 9.687, 22.301], [7.263, 1.705, 19.916], [9.394, 7.003, 17.177], [9.151, 1.622, 20.337], [7.306, 5.182, 19.407], [0.052, 9.667, 15.024], [9.123, 5.878, 23.84], [0.375, 1.773, 23.41], [5.627, 9.691, 22.304], [6.079, 6.943, 19.543], [5.625, 5.882, 23.837], [2.386, 9.461, 20.173], [0.285, 3.351, 18.497], [2.586, 1.642, 19.595], [7.378, 0.305, 22.012], [5.625, 3.068, 23.784], [9.126, 3.064, 23.793], [2.124, 9.694, 22.301], [2.122, 8.321, 23.773], [0.374, 8.281, 21.82], [7.376, 7.027, 23.409], [0.374, 0.308, 22.015], [9.125, 4.437, 22.318], [7.385, 3.028, 21.831], [5.622, 8.322, 23.779], [7.881, 8.205, 17.705], [3.876, 8.282, 21.821], [9.135, 9.305, 20.244], [0.523, 5.323, 19.348], [0.407, 0.217, 18.822], [7.144, 0.1, 18.791], [7.316, 8.74, 19.521], [9.113, 4.717, 20.229], [7.38, 8.277, 21.823], [3.874, 5.554, 22.024], [9.81, 6.974, 19.268], [3.879, 0.308, 22.017], [5.625, 4.442, 22.315], [2.127, 3.067, 23.785], [9.674, 3.773, 15.581], [3.487, 3.641, 17.57], [0.255, 8.599, 17.477], [0.374, 7.029, 23.407], [8.072, 5.372, 17.524], [3.832, 3.302, 19.52], [9.124, 0.621, 23.831], [0.605, 5.654, 17.345], [7.377, 5.554, 22.023], [2.122, 4.44, 22.313], [3.877, 3.03, 21.828], [9.188, 7.396, 15.183], [2.955, 9.771, 15.547], [2.897, 6.625, 16.723], [2.677, 3.351, 14.711], [8.464, 4.624, 9.749], [3.944, 8.703, 18.191], [1.132, 3.535, 16.435], [4.372, 2.418, 15.853], [6.418, 3.031, 15.803], [6.784, 6.538, 14.565], [6.766, 10.21, 16.279], [8.811, 1.312, 16.765], [9.184, 3.852, 13.125], [2.132, 4.298, 20.217]]}, "structure_after_r2SCAN": {"cell_angstrom": [10.5, 10.5, 29.0], "elements": "O O O O O Si Si O Si Si Si Si O O O O O O Si O O O Si O Si Si O Si Si O O O O O O Si O O O O Si O O O O Si Si Si O O O Si Si Si O O O O O O O Si O O O Si O O Si Si O O Hf Hf O Hf Hf O Hf O O O O O Hf O O O O Hf O O Hf Hf Hf Hf Hf O Hf O O Hf Hf O O O O O O O O Hf O O Hf O Hf O O O O O Hf O O Hf O O O O O Hf O O O O Hf O Hf O O O Hf O O Tl Tl O Tl O Lu Lu O Tl Tl O Tl O", "tags": "11100010101011010011110001001100010111001110101101010011110111000111000021212112221112111112212111112221211122222222222121111112212221112112122211111111111111", "positions_angstrom": [[7.322, 0.79, 9.779], [1.106, 8.084, 9.44], [9.052, 8.768, 12.798], [3.056, 2.138, 5.282], [9.836, 2.84, 7.575], [6.588, 8.017, 8.532], [9.943, 8.081, 13.967], [6.633, 6.939, 7.328], [2.694, 8.231, 9.252], [5.746, 5.693, 6.84], [5.244, 3.587, 11.298], [9.728, 3.36, 6.02], [9.263, 9.7, 10.394], [4.08, 1.096, 13.754], [7.892, 8.933, 8.377], [2.771, 0.614, 11.318], [4.562, 0.267, 6.449], [6.863, 2.815, 7.515], [6.474, 6.48, 11.376], [1.431, 2.614, 12.129], [6.5, 2.654, 11.831], [6.538, 7.252, 9.944], [1.737, 2.535, 6.116], [1.404, 1.349, 7.192], [3.181, 6.99, 6.695], [0.325, 6.684, 9.76], [0.522, 5.616, 8.524], [4.098, 9.515, 7.316], [9.287, 10.105, 11.939], [3.761, 9.263, 12.882], [2.936, 9.624, 8.468], [5.341, 8.984, 8.205], [10.031, 4.957, 6.146], [0.217, 0.363, 12.104], [1.696, 6.51, 6.294], [1.276, 1.258, 11.237], [3.57, 8.145, 10.583], [3.157, 6.721, 12.747], [3.284, 7.019, 8.33], [5.412, 4.876, 8.201], [3.998, 0.302, 12.388], [0.659, 1.579, 9.73], [5.556, 5.14, 11.108], [1.871, 3.975, 6.884], [3.896, 3.521, 12.208], [6.883, 3.196, 5.92], [1.619, 6.267, 12.515], [2.483, 3.462, 13.046], [3.531, 8.483, 6.193], [1.584, 4.828, 13.224], [0.426, 2.668, 5.16], [4.024, 7.899, 12.089], [5.512, 3.273, 8.315], [0.095, 1.511, 8.147], [9.299, 6.766, 10.054], [7.695, 5.997, 12.257], [1.236, 6.048, 10.979], [0.707, 7.33, 13.28], [6.562, 4.777, 5.791], [5.398, 0.314, 11.532], [8.038, 0.621, 12.263], [8.438, 10.231, 9.137], [9.449, 0.382, 8.05], [4.343, 6.039, 6.115], [8.344, 2.953, 5.312], [6.794, 1.102, 11.321], [5.133, 2.898, 9.827], [5.57, 7.509, 12.285], [0.892, 5.282, 6.986], [4.426, 1.811, 6.073], [4.299, 2.592, 7.496], [5.72, 2.302, 5.225], [7.368, 1.258, 23.093], [0.517, 1.495, 19.576], [2.115, 0.115, 23.513], [0.492, 8.232, 19.212], [3.867, 1.265, 23.093], [2.046, 6.417, 19.193], [10.371, -0.219, 16.588], [2.112, 5.368, 23.521], [0.364, 2.518, 21.514], [9.115, 7.808, 23.462], [5.164, 1.212, 19.492], [1.279, 1.002, 16.141], [3.972, -0.292, 18.778], [5.619, 0.114, 23.516], [4.316, 0.38, 16.935], [5.347, 8.927, 19.901], [7.343, 2.757, 18.348], [8.1, 2.843, 16.412], [5.525, 3.915, 19.86], [0.362, 5.043, 21.706], [3.862, 6.518, 23.09], [3.958, 7.219, 19.486], [9.115, 9.176, 21.984], [7.271, 1.23, 19.597], [9.407, 6.555, 16.869], [9.155, 1.124, 20.03], [7.293, 4.705, 19.11], [-0.078, 9.336, 14.831], [9.112, 5.366, 23.523], [0.364, 1.261, 23.094], [5.616, 9.179, 21.988], [6.068, 6.456, 19.212], [5.614, 5.37, 23.52], [2.402, 8.946, 19.854], [0.254, 2.886, 18.212], [2.586, 1.14, 19.299], [7.367, -0.207, 21.695], [5.614, 2.556, 23.468], [9.115, 2.553, 23.476], [2.114, 9.182, 21.984], [2.111, 7.809, 23.456], [0.364, 7.769, 21.504], [7.365, 6.515, 23.093], [0.364, -0.204, 21.698], [9.114, 3.925, 22.001], [7.374, 2.516, 21.514], [5.611, 7.811, 23.462], [7.868, 7.726, 17.387], [3.865, 7.77, 21.504], [9.117, 8.808, 19.921], [0.519, 4.854, 19.048], [0.413, -0.257, 18.568], [7.114, -0.386, 18.483], [7.298, 8.258, 19.197], [9.101, 4.241, 19.923], [7.369, 7.765, 21.506], [3.864, 5.042, 21.707], [9.81, 6.496, 18.957], [3.868, -0.204, 21.7], [5.614, 3.93, 21.998], [2.116, 2.556, 23.468], [9.661, 3.377, 15.278], [3.488, 3.251, 17.352], [0.238, 8.148, 17.182], [0.363, 6.517, 23.09], [8.081, 4.918, 17.232], [3.83, 2.809, 19.26], [9.113, 0.11, 23.514], [0.602, 5.199, 17.042], [7.366, 5.042, 21.707], [2.112, 3.929, 21.997], [3.866, 2.518, 21.511], [9.174, 6.976, 14.877], [2.85, 9.434, 15.386], [2.877, 6.208, 16.363], [2.684, 3.143, 14.614], [8.482, 4.655, 9.732], [3.936, 8.248, 17.861], [1.088, 3.116, 16.174], [4.391, 2.107, 15.663], [6.417, 2.729, 15.497], [6.704, 6.104, 14.494], [6.76, 9.772, 15.971], [8.75, 0.923, 16.529], [9.276, 3.731, 12.907], [2.102, 3.776, 19.918]]}, "run_times": ["melt and quench of 2 cells with the learned potential PET-MAD, 64 runs (158 atoms): 1,978 to 5,809 s each on 4 vCPUs (AMD EPYC, Intel Xeon).", "r²SCAN relaxation, 126 runs (158 atoms): 113 to 1,008 s each on 16 vCPUs (AMD EPYC, Intel Xeon).", "HSE06 single point, 3 runs (158 atoms): 393 to 486 s each on 16 vCPUs (AMD EPYC)."]}